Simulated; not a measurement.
{"formula": "Ca2MgPt2Ge3", "space_group": "Cm", "property": "relaxed structure and formation energy", "method": {"name": "r²SCAN", "program": "our DFT code", "known_error": "On alloys and other crystals with few anions or none in our tests, it missed measured formation enthalpies by 0.05 eV per atom and volumes by 1.5% on average. Its competing phases and elements may have used any of our builds. Put on one zero, their energies agreed within 0.13 meV per atom in nine of ten, but about one magnetic run in fifty ended in another state."}, "notes": ["A learned potential took the relaxation's first steps, and DFT finished it. No distortion of lower symmetry was looked for, except any that an order of spins or orbitals brings, so the crystal may be unstable against one.", "The values with spin–orbit coupling rest on a further run, with no atom moved. All the others leave it out. In our tests on six compounds, our DFT code and VASP differed by 0.01 eV per atom on average in the coupling's effect on the formation energy.", "The hull is built from a list of measured and predicted phases of these elements, in the same method. Most of those were relaxed by a learned potential and then loosely by DFT, which in a few left the potential's cell as it was.", "In our tests the cohesive energies of 22 transition metals missed by 0.4 eV per atom on average, and a compound carries its elements' errors in proportion.", "The states at the Fermi level are averaged over about 0.1 eV.", "A label such as Ca1 counts that element's sites, in the structure's order.", "The formation energy is relative to fcc Ca, hcp Mg, fcc Pt and diamond Ge.", "Our list of phases has no other structure of this formula, so none was compared."], "values": {"formation_energy_eV_per_atom": -0.77, "energy_above_hull_meV_per_atom": 70, "cohesive_energy_eV_per_atom": 4.38, "band_gap_eV": 0.0, "states_at_fermi_level_per_eV_per_atom": 0.33, "unenhanced_sommerfeld_coefficient_mJ_per_K2_per_mol_of_atoms": 0.78, "density_g_per_cm3": 7.61, "volume_Å3_per_atom": 19.42, "magnetic_order": "none", "formation_energy_with_spin_orbit_eV_per_atom": -0.759, "band_gap_with_spin_orbit_eV": 0.0, "states_at_fermi_level_with_spin_orbit_per_eV_per_atom": 0.34, "dimensions_of_bonding": 3, "is_polar": true, "nearest_neighbours_Å": {"Pt–Ge": 2.57, "Mg–Pt": 2.66, "Ca–Pt": 2.92}, "neighbours": {"Ca1": "4 Pt (1 at 2.92, 2 at 3.14 and 1 at 3.46 Å), 8 Ge at 2.98 to 3.46 Å and 2 Mg at 3.19 Å", "Ca2": "3 Pt (1 at 2.96 and 2 at 3.12 Å), 7 Ge at 3.03 to 3.40 Å and 3 Mg (1 at 3.22 and 2 at 3.45 Å)", "Mg": "3 Pt (1 at 2.66 and 2 at 2.70 Å), 4 Ge (1 at 2.75, 2 at 3.07 and 1 at 3.22 Å) and 5 Ca (2 at 3.19, 1 at 3.22 and 2 at 3.45 Å)", "Pt1": "5 Ge (2 at 2.57, 1 at 2.62 and 2 at 2.72 Å), 1 Mg at 2.66 Å and 3 Ca (1 at 2.92 and 2 at 3.14 Å)", "Pt2": "4 Ge (2 at 2.57 and 2 at 2.64 Å), 2 Mg at 2.70 Å and 3 Ca (1 at 2.96 and 2 at 3.12 Å)", "Ge1": "3 Pt (2 at 2.57 and 1 at 2.62 Å), 1 Mg at 2.75 Å, 1 Ge at 2.84 Å and 5 Ca (2 at 2.98, 1 at 3.25 and 2 at 3.40 Å) [2 more Ge at 3.35 Å]", "Ge2": "3 Pt (2 at 2.57 and 1 at 2.64 Å), 2 Ge at 2.76 and 2.84 Å and 5 Ca (2 at 3.03, 1 at 3.26 and 2 at 3.33 Å)", "Ge3": "3 Pt (1 at 2.64 and 2 at 2.72 Å), 1 Ge at 2.76 Å, 3 Mg (2 at 3.07 and 1 at 3.22 Å) and 5 Ca (2 at 3.12, 1 at 3.30 and 2 at 3.46 Å)"}, "shortest_distances_of_other_pairs_Å": {"Ca–Ca": 3.76, "Pt–Pt": 3.99}, "lowest_mixture_of_other_formulas": [{"formula": "Ca2PtGe3", "space_group": "P6/mmm", "share_of_atoms": 0.75, "formation_energy_eV_per_atom": -0.817, "structure_is_from": "OQMD"}, {"formula": "MgPt", "space_group": "P4/mmm", "share_of_atoms": 0.25, "formation_energy_eV_per_atom": -0.912, "structure_is_by_analogy": true}], "energy_above_that_mixture_meV_per_atom": 70}, "structure": {"cell": {"a": 10.426, "b": 4.295, "c": 6.946, "beta": 92.25}, "sites": [["Ca", "2a", 0, 0, 0], ["Ca", "2a", 0.1521, 0, 0.5175], ["Mg", "2a", 0.4255, 0, 0.317], ["Pt", "2a", 0.2797, 0, 0.9941], ["Pt", "2a", 0.8689, 0, 0.5347], ["Ge", "2a", 0.4406, 0, 0.7128], ["Ge", "2a", 0.707, 0, 0.8174], ["Ge", "2a", 0.7236, 0, 0.2148]], "relaxed_in": "r²SCAN", "before_relaxation": {"source": "a calculated one from the Open Quantum Materials Database", "space_group": "Cm", "cell": {"a": 10.477, "b": 4.32, "c": 7.025, "beta": 92.08}, "sites": [["Ca", "2a", 0, 0, 0], ["Ca", "2a", 0.1513, 0, 0.5161], ["Mg", "2a", 0.4253, 0, 0.3154], ["Pt", "2a", 0.2803, 0, 0.9943], ["Pt", "2a", 0.868, 0, 0.5327], ["Ge", "2a", 0.4403, 0, 0.7118], ["Ge", "2a", 0.7073, 0, 0.8153], ["Ge", "2a", 0.7225, 0, 0.215]]}}, "notes_on_the_results": {"notes": ["No lower state came from starting with parallel or opposed spins."]}, "run_times": {"relaxation_and_ground_state": ["The learned potential PET-MAD, first guess at the structure, which DFT may not use (8 atoms): 11 s on 4 vCPUs (AMD EPYC).", "Our DFT code, r²SCAN single point, 8 runs (8 atoms): from 15 s (72 k-points, spin-polarised) to 30 s (225 k-points, spin-polarised, light settings) on 4 vCPUs (AMD EPYC), summing to 2.8 min.", "Our DFT code, r²SCAN single point, 5 runs: from 13 s to 23 s (both of those: 16 atoms, 120 k-points, spin-polarised, light settings) on 16 vCPUs (AMD EPYC), summing to 79 s.", "Our DFT code, r²SCAN relaxation (8 atoms, 240 k-points, 7 steps): 17 s on 16 vCPUs (AMD EPYC).", "Our DFT code, r²SCAN single point with band energies (8 atoms, 288 k-points, bands at 396 k-points): 21 s on 16 vCPUs (AMD EPYC).", "Our DFT code, r²SCAN single point with density of states (8 atoms, 144 k-points, 1,152-point k-mesh for the density of states): 13 s on 16 vCPUs (AMD EPYC).", "Our DFT code, r²SCAN+SOC single point with density of states (8 atoms, 144 k-points, 1,152-point k-mesh for the density of states): 49 s on 16 vCPUs (AMD EPYC).", "Together these used 60 vCPU-minutes."]}}